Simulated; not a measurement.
{"formula": "Cu2ZnGeTe3S", "space_group": "Cm", "property": "surface energy and work function", "of": {"face": "(1 0 -1)", "terminations": ["Cu2Zn, with Te at 0.62 Å beneath it as cut", "Ge, with Te2S at 2.29 Å beneath it as cut"]}, "method": {"name": "r²SCAN+rVV10 on a slab", "program": "dft", "known_error": "In our r²SCAN tests, work functions were 0.2 eV too low on average and up to 0.7 (37 faces of 16 crystals), and five elements' mean surface energies within 21% of measurement; compounds' are untested."}, "notes": ["The surface stress is rough: in our test on one face of a metal, it went from 0.8 to 1.9 N/m with the mesh and the thickness.", "The cut breaks 5.1 Ge–Te (2.61 to 2.64 Å), 3.4 Cu–Te (2.55 Å) and 1.7 Zn–Te (2.68 Å) bonds per nm², for the two new faces together.", "The slab's two sides differ, so its energy and stress are their means, and any pair of numbers is in the order of the terminations.", "The slab is bare and stoichiometric. A learned potential (PET-OMat) chose its cut and starting positions, from which r²SCAN+rVV10 relaxed it, with its middle held. A reconstruction may have been missed, and no other thickness was tried.", "The values leave out spin–orbit coupling.", "The remaining notes are on the crystal's structure and ground state.", "r²SCAN+rVV10 puts Cu's and Ag's filled d levels too high, so such a compound's gap is typically 0.6 to 1.1 eV too narrow, and can close."], "caution": "Some of these results are doubtful; see the notes after them.", "values": {"mean_surface_energy_J_per_m2": 0.53, "work_function_eV": [5.18, 4.6], "mean_tensile_surface_stress_averaged_over_directions_N_per_m": 0.9, "outer_atoms_move_out_from_slab_middle_A": [{"Zn": -0.76, "Cu": -0.76}, {"Ge": -1.17}]}, "structure": {"cell": {"a": 8.185, "b": 8.263, "c": 7.051, "beta": 124.96}, "sites": [["Cu", "4b", 0, 0.2235, 0], ["Zn", "2a", 0.4655, 0, 0.4591], ["Ge", "2a", 0.0059, 0, 0.4673], ["Te", "2a", 0.613, 0, 0.2034], ["Te", "4b", 0.1221, 0.2503, 0.7407], ["S", "2a", 0.112, 0, 0.2246]], "relaxed_in": "r²SCAN+rVV10", "starting_structure": "a calculated one from the Open Quantum Materials Database", "slab": {"atoms": 32, "thickness_A": 13.3, "surface_cell": {"a": 7.11, "b": 8.26, "gamma": 90.0}}}, "ground_state": {"method": "r²SCAN+rVV10", "program": "dft", "energy_above_hull_meV_per_atom": 61, "magnetic_order": "none"}, "notes_on_the_results": {"notes": ["Relaxing moves Ge atoms by up to 1.8 Å, so the values are of a face that has rearranged, and may no longer end as it was cut.", "Another cut of this face gives 0.52 J/m², as the mean of its two sides."]}, "run_times": {"this_property": ["The learned potential PET-OMat, first guess at the structure, which DFT may not use (8 atoms): 9 s on 4 vCPUs (Intel Xeon).", "The learned potential PET-OMat, screening and relaxations of candidate slabs, 3 runs (at most 112 atoms): from 61 s (1 face) to 2.9 min (13 faces) on 16 vCPUs, summing to 5.0 min.", "r²SCAN+rVV10 relaxation in a fixed cell, 5 runs (cell with vacuum): from 60 s (32 atoms, 30 k-points, 4 steps) to 5.0 min (48 atoms, 24 k-points, 9 steps) on 16 vCPUs (AMD EPYC), summing to 13 min.", "r²SCAN+rVV10 single point, 9 runs: from 36 s (8 atoms, 1,200 k-points) to 2.9 min (48 atoms, 40 k-points, cell with vacuum) on 16 vCPUs (AMD EPYC), summing to 16 min.", "r²SCAN+rVV10 single point with band energies, 2 runs (cell with vacuum): 2.2 min (24 atoms, 100 k-points, bands at 38 k-points) and 3.4 min (48 atoms, 40 k-points, bands at 17 k-points) on 16 vCPUs (AMD EPYC).", "Together these used 10 vCPU-hours.", "These runs were for 5 cuts of its faces together."]}}